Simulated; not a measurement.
{"formula": "Ce3PdPt2InSn2", "space_group": "Amm2", "property": "Mössbauer parameters", "of": {"nucleus": "119Sn"}, "method": {"name": "r²SCAN", "program": "dft", "known_error": "In our tests its isomer shifts missed 27 measured ones by 0.12 mm/s on average, and its splittings were typically a quarter off, and too large for tin(II)."}, "notes": ["The parameters are for atoms at rest. Velocities are for the γ ray of 23.87 keV. The splitting has the sign of eQVzz, for the excited level's tabulated quadrupole moment Q of −132 mb (Stone, IAEA, INDC(NDS)-0833, 2021).", "The hyperfine field rests on the calculated magnetic order, leaves out its orbital and dipolar parts, and isn't given as a value. At Sb in Pd₂MnSb it was 15% too large (Phys. Rev. C 13, OSTI 7362589).", "The isomer shift is against CaSnO₃ or SnO₂, from the density at the nucleus by a straight line that is fitted to the measured shifts of 27 sites. How well it ranks similar crystals hasn't been tested.", "Spin–orbit coupling is left out, which can move the gradients at and beside Ce, Pt, In and Sn. In our tests it moved some heavy elements' by next to nothing, and Bi's in Bi₂Se₃ by over half.", "The gradients are those of the magnetic state, whose order, uneven filling of the orbitals or slight distortion can give a site a gradient or an asymmetry that the structure's symmetry forbids.", "The remaining notes are on the crystal's structure and ground state.", "r²SCAN leaves the 4f electron of trivalent Ce at the Fermi level, which can make an insulator a metal. A partly filled 4f shell has several states in r²SCAN, and a calculation can end in one that is up to 0.1 eV per atom above the lowest.", "r²SCAN can give a metal moments that are too large, or that the real one lacks, and can choose the wrong order."], "caution": "The crystal's structure or ground state is in some doubt; see the notes after the results.", "structure": {"cell": {"a": 4.16, "b": 13.19, "c": 7.601}, "sites": [["Ce", "2a", 0, 0, 0], ["Ce", "4d", 0, 0.2088, 0.3709], ["Pd", "2a", 0, 0, 0.5875], ["Pt", "4e", 0.5, 0.166, 0.0809], ["In", "2b", 0.5, 0, 0.3336], ["Sn", "4e", 0.5, 0.1243, 0.7031]], "relaxed_in": "r²SCAN", "starting_structure": "a calculated one from the Open Quantum Materials Database"}, "values": {"sites": {"Sn": {"isomer_shift_mm_per_s": 1.81, "quadrupole_splitting_mm_per_s": -0.94, "Vzz_1e21_V_per_m2": 10.5, "asymmetry": 0.67, "Vzz_axis": "at 48° to its shortest bond (to Pd)", "contact_hyperfine_field_T": null}}}, "ground_state": {"method": "r²SCAN", "program": "dft", "energy_above_hull_meV_per_atom": 0, "magnetic_order": "antiferromagnetic", "kind_of_order_is_decided_in_this_method": false}, "notes_on_the_results": {"notes": ["At Sn the calculation gives a contact hyperfine field of zero.", "By Löwdin's projections, Sn's valence shell holds 1.36 s and 2.87 p electrons, of which the p orbital along the axis of Vzz holds 0.86 electrons, and the two across it 1.01 each on average. These counts move charge from anions to cations, so they compare only between sites with like neighbours, and to about 0.03 electron. In our tests an imbalance of under 0.2 electron followed the gradient poorly. In a few test crystals an s electron was worth about +3.6 mm/s of shift, and a p electron −0.4.", "The remaining notes are on the crystal's structure and ground state.", "The magnetic order is undecided, since the lowest states are too close to rank with confidence."]}, "run_times": {"this_property": ["r²SCAN single point with electric field gradients, 2 runs (18 atoms, spin-polarised): 2.3 min (240 k-points) and 3.6 min (480 k-points) on 16 vCPUs (AMD EPYC).", "r²SCAN single point (18 atoms, 240 k-points, spin-polarised): 2.2 min on 16 vCPUs (AMD EPYC).", "Together these used 2.2 vCPU-hours."]}}